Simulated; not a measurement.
{"formula": "LiEuMo2O8", "space_group": "P2/c", "property": "relaxed structure and formation energy", "method": {"name": "r²SCAN", "program": "dft", "known_error": "On oxides and halides in our tests, it missed measured formation enthalpies by 0.07 eV per atom and volumes by 1% on average. Its competing phases and elements may have used any of our builds. Put on one zero, their energies agreed within 0.13 meV per atom in nine of ten, but about one magnetic run in fifty ended in another state."}, "notes": ["The hull is built from a list of measured and predicted phases of these elements, in the same method. Most of those were relaxed by a learned potential and then loosely by DFT, which in a few left the potential's cell as it was.", "In our tests the cohesive energies of 22 transition metals missed by 0.4 eV per atom on average, and a compound carries its elements' errors in proportion.", "A label such as O1 counts that element's sites, in the structure's order.", "The formation energy is relative to bcc Li, distorted bcc Eu (antiferromagnetic in r²SCAN), bcc Mo and O₂ molecules.", "Our list of phases has no other structure of this formula, so none was compared.", "r²SCAN puts Eu's filled 4f levels too high, which narrows the gap of a compound of divalent Eu or closes it, and its volume can be 5% too small. It also binds trivalent Eu too weakly, by about 0.6 eV for each Eu atom beyond its usual error, in our test against measurement.", "Beside the open 4f shell of trivalent Ce, Eu or Yb, the gap in r²SCAN usually opens at the 4f levels, and was 4 to 8 times too narrow in our tests on five oxides.", "r²SCAN can choose the wrong magnetic order, or give one to a crystal that really has none."], "caution": "Some of these results are doubtful; see the notes after them.", "values": {"formation_energy_eV_per_atom": -2.441, "energy_above_hull_meV_per_atom": 20, "cohesive_energy_eV_per_atom": 5.59, "band_gap_eV": 0.53, "gap_is_direct": true, "least_direct_gap_eV": 0.53, "density_g_per_cm3": 5.32, "volume_Å3_per_atom": 12.46, "magnetic_order": "ferromagnetic", "kind_of_order_is_decided_in_this_method": false, "net_moment_μB_per_formula_unit": 6.0, "dimensions_of_bonding": 3, "is_polar": false, "nearest_neighbours_Å": {"Mo–O": 1.76, "Li–O": 2.03, "Eu–O": 2.25}, "neighbours": {"Li": "4 O (2 at 2.03 and 2 at 2.07 Å) [LiO₄, with angles of 94, 106, 130 and 132°]", "Eu": "8 O (6 at 2.25 to 2.48 and 2 at 2.89 Å)", "Mo": "6 O (5 at 1.76 to 2.07 and 1 at 2.42 Å) [MoO₆ octahedron, uneven bonds, angles 71 to 105°]", "O1": "2 Mo at 1.99 and 2.07 Å and 1 Eu at 2.25 Å", "O2": "1 Mo at 1.76 Å, 1 Li at 2.07 Å and 1 Eu at 2.48 Å", "O3": "1 Mo at 1.77 Å and 1 Eu at 2.29 Å", "O4": "2 Mo at 1.81 and 2.42 Å, 1 Li at 2.03 Å and 1 Eu at 2.89 Å"}, "shortest_distances_of_other_pairs_Å": {"Li–Mo": 3.22, "Mo–Mo": 3.31, "Eu–Mo": 3.65, "Li–Eu": 3.77}, "lowest_mixture_of_other_formulas": [{"formula": "Eu2Mo3O12", "space_group": "C2/c", "share_of_atoms": 0.708, "formation_energy_eV_per_atom": -2.518, "structure_is_from": "the Materials Project"}, {"formula": "Li2MoO4", "space_group": "R-3", "share_of_atoms": 0.292, "formation_energy_eV_per_atom": -2.323, "structure_is_from": "the Materials Project"}], "energy_above_that_mixture_meV_per_atom": 20}, "structure": {"cell": {"a": 4.972, "b": 5.957, "c": 10.949, "beta": 112.73}, "sites": [["Li", "2e", 0, 0.2717, 0.25], ["Eu", "2f", 0.5, 0.7952, 0.25], ["Mo", "4g", 0.2658, 0.3163, 0.0257], ["O", "4g", 0.1374, 0.3964, 0.5945], ["O", "4g", 0.213, 0.1302, 0.1391], ["O", "4g", 0.2944, 0.139, 0.9016], ["O", "4g", 0.3673, 0.4165, 0.3824]], "relaxed_in": "r²SCAN", "before_relaxation": {"source": "a calculated one from the Materials Project", "space_group": "P2/c", "cell": {"a": 5.16, "b": 6.033, "c": 11.164, "beta": 113.88}, "sites": [["Li", "2e", 0, 0.1969, 0.25], ["Eu", "2f", 0.5, 0.7998, 0.25], ["Mo", "4g", 0.2678, 0.3215, 0.0204], ["O", "4g", 0.1449, 0.3998, 0.5931], ["O", "4g", 0.2251, 0.1276, 0.1332], ["O", "4g", 0.273, 0.1413, 0.8905], ["O", "4g", 0.3589, 0.4062, 0.387]]}}, "notes_on_the_results": {"notes": ["DFT reaches this structure both by itself and after a learned potential has taken the relaxation's first steps. No distortion of lower symmetry was looked for, except any that an order of spins or orbitals brings, so the crystal may be unstable against one.", "The crystal's relaxation moved far from the starting structure.", "Through its 4 O, Li shares corners with 4 Eu and 6 Mo. Through its 8 O, Eu shares edges with 4 Mo, and corners with 4 Li and 4 Mo. Through its 6 O, Mo shares edges with 2 Eu and 2 Mo, and corners with 3 Li and 2 Eu.", "Its Eu has a moment of about 6 μB, which marks it as trivalent, or nearly so. The real trivalent ion has no moment in its ground state, since its orbital moment, which is left out here, cancels its spin. r²SCAN also puts its one empty majority-spin 4f level at or just above the Fermi level, which closes any real gap or makes it far too narrow.", "The magnetic order is undecided, since the lowest states are too close to rank with confidence.", "The gap depends on the order: in r²SCAN and on the same k-points, another state, with opposed spins and no net moment, has a gap that is 0.19 eV wider.", "A distortion to a lower symmetry strains the crystal by up to 1.5% and shifts atoms by up to 0.07 Å, which is averaged out in the structure that is given. Before that averaging, Eu has 8 O at 2.25 to 3.03 Å.", "The band gap is direct, at the zone-boundary point k = (0.5, 0, −0.5). Both edges of the gap belong to the majority spin. Here k is in the reciprocal axes of the conventional cell."]}, "run_times": {"relaxation_and_ground_state": ["The learned potential PET-OMat, first guess at the structure, which DFT may not use (24 atoms): 11 s on 4 vCPUs (AMD EPYC).", "r²SCAN single point, 52 runs (spin-polarised): from 8 s (24 atoms, 72 k-points, light settings) to 2.8 min (48 atoms, 64 k-points) on 16 vCPUs, summing to 37 min.", "r²SCAN relaxation, 5 runs (spin-polarised): from 31 s (24 atoms, 36 k-points, 10 steps) to 2.6 min (48 atoms, 36 k-points, 9 steps) on 16 vCPUs, summing to 6.0 min.", "r²SCAN single point with band energies, 2 runs (24 atoms, 144 k-points, spin-polarised): 23 s (bands at 7 k-points) and 35 s (bands at 197 k-points) on 16 vCPUs (AMD EPYC).", "Together these used 12 vCPU-hours."]}}